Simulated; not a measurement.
{"formula": "Pa2Se4Cl", "space_group": "Ima2", "property": "relaxed structure and formation energy", "method": {"name": "r²SCAN+rVV10", "program": "dft", "known_error": "On compounds of Pa to Cm in our tests, with or without rVV10, it missed over 50 measured formation enthalpies by 0.07 to 0.08 eV per atom and 147 volumes by 2.2% on average. Its competing phases and elements may have used any of our builds. Put on one zero, their energies agreed within 0.13 meV per atom in nine of ten, but about one magnetic run in fifty ended in another state."}, "notes": ["A learned potential took the relaxation's first steps, and DFT finished it. No distortion of lower symmetry was looked for, except any that an order of spins or orbitals brings, so the crystal may be unstable against one.", "The values with spin–orbit coupling rest on a further run, with no atom moved and the spins started along c. All the others leave it out. With Pa to Cm we haven't tested the coupling's effect on the formation energy against measurement, and it can differ much between functionals and between programs.", "The hull is built from a list of measured and predicted phases of these elements, in the same method. Most of those were relaxed by a learned potential and then loosely by DFT, which in a few left the potential's cell as it was.", "In our tests the cohesive energies of Th to Cm missed by up to 1 eV per atom.", "A label such as Pa1 counts that element's sites, in the structure's order.", "Our list of phases has no other structure of this formula, so none was compared.", "Few compounds of Pa have been made, so a missing competing phase is likelier than usual.", "A partly filled 5f shell has several states in r²SCAN, and a calculation can end in one that is up to 0.1 eV per atom above the lowest, with another gap and another ranking of the magnetic orders.", "The moments on protactinium are the spins alone, without the orbital moment, which opposes the spin and is usually as large or larger. The real moments on protactinium, and their order, may be quite different, or they may vanish.", "Protactinium has no stable isotope, so this crystal is radioactive.", "r²SCAN+rVV10 can give a metal moments that are too large, or that the real one lacks, and can choose the wrong order."], "caution": "Some of these results are doubtful; see the notes after them.", "values": {"formation_energy_eV_per_atom": -1.645, "energy_above_hull_meV_per_atom": 39, "cohesive_energy_eV_per_atom": 5.34, "band_gap_eV": 0.0, "states_at_fermi_level_per_eV_per_atom": 0.25, "unenhanced_sommerfeld_coefficient_mJ_per_K2_per_mol_of_atoms": 0.58, "density_g_per_cm3": 6.89, "volume_Å3_per_atom": 27.99, "magnetic_order": "ferromagnetic", "kind_of_order_is_decided_in_this_method": false, "net_moment_μB_per_formula_unit": 1.0, "formation_energy_with_spin_orbit_eV_per_atom": -1.66, "band_gap_with_spin_orbit_eV": 0.0, "states_at_fermi_level_with_spin_orbit_per_eV_per_atom": 0.48, "dimensions_of_bonding": 3, "is_polar": true, "nearest_neighbours_Å": {"Pa–Se": 2.77, "Pa–Cl": 2.79}, "neighbours": {"Pa1": "2 Cl at 2.79 Å and 6 Se (2 at 2.87, 2 at 2.98 and 2 at 2.99 Å)", "Pa2": "7 Se at 2.77 to 2.90 Å", "Se1": "3 Pa (1 at 2.86 and 2 at 2.87 Å)", "Se2": "4 Pa (1 at 2.86, 1 at 2.90 and 2 at 2.98 Å)", "Se3": "3 Pa (1 at 2.77, 1 at 2.85 and 1 at 2.99 Å)", "Cl": "2 Pa at 2.79 Å (88° apart)"}, "shortest_distances_of_other_pairs_Å": {"Pa–Pa": 3.88}, "lowest_mixture_of_other_formulas": [{"formula": "Pa2Se5", "space_group": "C2/c", "share_of_atoms": 0.5, "formation_energy_eV_per_atom": -1.496, "structure_is_from": "Alexandria"}, {"formula": "PaSe2", "space_group": "Pnma", "share_of_atoms": 0.321, "formation_energy_eV_per_atom": -1.637, "structure_is_by_analogy": true}, {"formula": "PaCl4", "space_group": "I4_1/a", "share_of_atoms": 0.179, "formation_energy_eV_per_atom": -2.297, "structure_is_by_analogy": true}], "energy_above_that_mixture_meV_per_atom": 39}, "structure": {"cell": {"a": 7.756, "b": 14.035, "c": 7.198}, "sites": [["Pa", "4a", 0, 0, 0], ["Pa", "4b", 0.25, 0.1972, 0.4105], ["Se", "4b", 0.25, 0.0024, 0.2945], ["Se", "4b", 0.25, 0.1091, 0.7684], ["Se", "8c", 0.0042, 0.2023, 0.131], ["Cl", "4b", 0.25, 0.6071, 0.3149]], "relaxed_in": "r²SCAN+rVV10", "before_relaxation": {"source": "a calculated one from the Alexandria database", "space_group": "Ima2", "cell": {"a": 7.935, "b": 14.123, "c": 7.252}, "sites": [["Pa", "4a", 0, 0, 0], ["Pa", "4b", 0.25, 0.1991, 0.4098], ["Se", "4b", 0.25, 0.0037, 0.2858], ["Se", "4b", 0.25, 0.1075, 0.7681], ["Se", "8c", 0.0089, 0.201, 0.1296], ["Cl", "4b", 0.25, 0.6071, 0.3249]]}}, "notes_on_the_results": {"notes": ["The states at the Fermi level are averaged over about 0.1 eV. Its bands overlap so little that this average may be what gives it most of them, so they and the Sommerfeld coefficient are only rough.", "Through its 6 Se and 2 Cl, Pa1 shares faces with 2 Pa, edges with 4 Pa, and corners with 2 Pa. Through its 7 Se, Pa2 shares faces with 2 Pa, edges with 4 Pa, and corners with 2 Pa.", "The formation energy is relative to tetragonal Pa, trigonal Se and Cl₂ molecules.", "The PaCl₄ in the mixture lies 2 meV per atom below a measured form, which is in space group I4_1/amd (COD 4031206).", "The magnetic order is undecided, since the lowest states are too close to rank with confidence.", "It has no gap, as the valence and conduction bands overlap, by at least 0.06 eV. r²SCAN puts the filled 5f levels of protactinium too high and the empty ones too low, which can close a gap, and then makes its magnetic order unreliable.", "With spin–orbit coupling it has no gap, as the valence and conduction bands, of both spins together, overlap by at least 0.02 eV. Without it there is none, as they overlap by at least 0.06 eV. The two overlaps come from different k-points, so a change in them needn't all be the coupling's."]}, "run_times": {"relaxation_and_ground_state": ["The learned potential PET-MAD, first guess at the structure, which DFT may not use (14 atoms): 14 s on 4 vCPUs (AMD EPYC).", "r²SCAN+rVV10 single point, 2 runs (14 atoms): 33 s (32 k-points, spin-polarised) and 43 s (96 k-points, light settings) on 4 vCPUs (Intel Xeon).", "r²SCAN+rVV10 single point, 14 runs (spin-polarised): from 11 s (14 atoms, 96 k-points, light settings) to 2.8 min (28 atoms, 64 k-points, light settings) on 16 vCPUs, summing to 16 min.", "r²SCAN+rVV10 relaxation, 2 runs (spin-polarised): 39 s (14 atoms, 120 k-points, 7 steps) and 2.9 min (28 atoms, 30 k-points, 6 steps) on 16 vCPUs.", "r²SCAN+rVV10 single point with band energies, 3 runs (14 atoms, 256 k-points, spin-polarised): from 51 s (bands at 15 k-points) to 1.8 min (bands at 115 k-points) on 16 vCPUs (Intel Xeon), summing to 3.7 min.", "r²SCAN+rVV10 single point with density of states (14 atoms, 48 k-points, 384-point k-mesh for the density of states, spin-polarised): 29 s on 16 vCPUs (AMD EPYC).", "r²SCAN+rVV10+SOC single point with density of states (14 atoms, 48 k-points, 384-point k-mesh for the density of states): 7.3 min on 16 vCPUs (AMD EPYC).", "r²SCAN+rVV10+SOC single point with band energies (14 atoms, 48 k-points, bands at 14 k-points): 38 s on 16 vCPUs (AMD EPYC).", "Together these used 8.5 vCPU-hours."]}}